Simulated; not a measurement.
{"formula": "Y6AsP3S2", "space_group": "C2/m", "property": "Bader charges", "method": {"name": "r²SCAN, with Bader's analysis of the density", "program": "our DFT code", "known_error": "In our tests on over 100 crystals, our DFT code's and VASP's mean charges of an element differed by 0.01 e in the median, and by about 0.3 e at most, in perchlorates, where our DFT code's match a calculation with all the electrons."}, "notes": ["A Bader charge is not an oxidation state: in a salt it's usually smaller, and in an alloy it also counts how the atoms share the space.", "Our own script averages the atoms' charges, and gives any maximum of the density on a bond between two like atoms of a non-metal or metalloid to those atoms.", "Electrons between the atoms, as in an electride, count as an atom's unless the density has a maximum there."], "values": {"mean_charges_e": {"Y": 1.82, "As": -1.88, "P": -1.98, "S": -1.56}, "mean_basin_volumes_Å3": {"Y": 15.2, "As": 32.3, "P": 30.4, "S": 28.6}}, "structure": {"cell": {"a": 17.447, "b": 3.999, "c": 8.008, "beta": 103.37}, "sites": [["Y", "4i", 0.1645, 0, 0.5883], ["Y", "4i", 0.1683, 0, 0.0783], ["Y", "4i", 0.4986, 0, 0.2537], ["As", "2a", 0, 0, 0], ["P", "2c", 0, 0, 0.5], ["P", "4i", 0.3326, 0, 0.168], ["S", "4i", 0.3318, 0, 0.6637]], "relaxed_in": "r²SCAN", "starting_structure": "a calculated one from the Alexandria database"}, "ground_state": {"method": "r²SCAN", "program": "our DFT code", "energy_above_hull_meV_per_atom": 6, "magnetic_order": "none"}, "run_times": {"this_property": ["Our DFT code, r²SCAN single point with Bader charges (12 atoms, 405 k-points): 15 s on 16 vCPUs (AMD EPYC)."]}}